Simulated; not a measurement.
{"formula": "Cu3RhF9", "space_group": "Cc", "property": "band gap", "method": {"name": "HSE06, without phonons or spin–orbit coupling", "program": "dft", "known_error": "In our tests on 44 magnetic insulators of 3d metals, HSE06 missed the measured gap, mostly an edge of absorption, by 0.7 eV on average, and was usually too wide."}, "notes": ["Excitations within a partly filled d shell can absorb light far below this gap.", "Coordinates of k are in the reciprocal axes of the conventional cell.", "The remaining notes are on the crystal's structure and ground state.", "r²SCAN can choose the wrong magnetic order, or give one to a crystal that really has none."], "caution": "The crystal's structure or ground state is in some doubt; see the notes after the results.", "structure": {"cell": {"a": 16.39, "b": 4.715, "c": 10.679, "beta": 127.7}, "sites": [["Cu", "4a", 0, 0.0124, 0], ["Cu", "4a", 0.1235, 0.3026, 0.3952], ["Cu", "4a", 0.3642, 0.2071, 0.1093], ["Rh", "4a", 0.2475, 0.3033, 0.2603], ["F", "4a", 0.0662, 0.0251, 0.9117], ["F", "4a", 0.124, 0.1125, 0.2197], ["F", "4a", 0.1478, 0.4306, 0.5863], ["F", "4a", 0.2298, 0.5244, 0.4076], ["F", "4a", 0.2626, 0.063, 0.1239], ["F", "4a", 0.3402, -0.0379, 0.9274], ["F", "4a", 0.3663, 0.5015, 0.2961], ["F", "4a", 0.44, 0.5243, 0.5956], ["F", "4a", 0.4776, -0.0096, 0.2677]], "relaxed_in": "r²SCAN", "starting_structure": "a calculated one from the Alexandria database"}, "values": {"band_gap_eV": 3.48, "gap_type": "indirect, but nearly direct", "valence_top_at": "zone-boundary point k = (1, 0, 0)", "conduction_bottom_at": "zone-boundary point k = (0.5, 0.5, 0)", "least_direct_gap_eV": 3.5, "least_direct_gap_at": "zone-boundary point k = (0.5, 0.5, −0.5)", "sizes_of_the_largest_moments_within_atomic_spheres_μB": {"Cu": 0.83}}, "ground_state": {"method": "r²SCAN", "program": "dft", "energy_above_hull_meV_per_atom": 118, "band_gap_eV": 0.6, "magnetic_order": "antiferromagnetic"}, "notes_on_the_results": {"notes": ["The remaining notes are on the crystal's structure and ground state.", "The crystal's relaxation moved far from the starting structure."]}, "run_times": {"this_property": ["HSE06 single point with band energies (26 atoms, 24 k-points, bands at 3 k-points, spin-polarised): 2.6 min on 16 vCPUs (Intel Xeon)."]}}